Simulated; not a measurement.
{"formula": "Mg3CdO4", "space_group": "Pmn2_1", "property": "surface energy and band edges", "of": {"face": "(0 1 0)", "termination": "MgCdO, with O at 0.18 Å beneath it as cut"}, "method": {"name": "r²SCAN on a slab, with HSE06 for the band edges that are marked so", "program": "dft", "known_error": "In our tests on ten faces, ionisation energies were on average 0.4 eV off in HSE06 and 0.8 in r²SCAN, and up to 1.1 and 1.7 too low (MgO), and seven faces' affinities 0.3 and 0.4 eV off on average, and up to 0.9 and 1.2; the surface energy is untested."}, "notes": ["The band edges are the crystal's own, and leave out the face's states in the gap.", "The cut breaks 5.7 Cd–O (2.19 Å) and 5.7 Mg–O (1.99 Å) bonds per nm², for the two new faces together.", "The slab is bare and stoichiometric. A learned potential (PET-OMat) chose its cut and starting positions, from which r²SCAN relaxed it, with its middle held. A reconstruction may have been missed.", "The remaining notes are on the crystal's structure and ground state.", "The gap in r²SCAN is typically 20 to 30% too narrow, by our tests."], "caution": "The crystal's structure or ground state is in some doubt; see the notes after the results.", "structure": {"cell": {"a": 6.705, "b": 5.798, "c": 5.269}, "sites": [["Mg", "2a", 0, 0.1748, 0], ["Mg", "4b", 0.2488, 0.6642, 0.0006], ["Cd", "2a", 0, 0.8355, 0.5057], ["O", "2a", 0, 0.1978, 0.6256], ["O", "2a", 0, 0.8402, 0.0797], ["O", "4b", 0.2311, 0.3457, 0.127]], "relaxed_in": "r²SCAN", "starting_structure": "a calculated one from the Alexandria database", "slab": {"atoms": 48, "thickness_A": 17.4, "surface_cell": {"a": 5.27, "b": 6.7, "gamma": 90.0}}}, "values": {"surface_energy_J_per_m2": 1.23, "ionisation_energy_eV": 6.08, "electron_affinity_eV": 3.31, "ionisation_energy_hse06_eV": 6.7, "electron_affinity_hse06_eV": 2.98, "gap_at_face_eV": 2.35, "filled_surface_states_above_valence_top_eV": 0.42, "tensile_surface_stress_averaged_over_directions_N_per_m": -1.0, "outer_atoms_move_out_from_slab_middle_A": {"Mg": -0.25, "Cd": -0.2, "O": -0.1}}, "ground_state": {"method": "r²SCAN", "program": "dft", "energy_above_hull_meV_per_atom": 106, "magnetic_order": "none"}, "notes_on_the_results": {"notes": ["The remaining notes are on the crystal's structure and ground state.", "Another structure of this formula, one built by analogy with a form of Ca₃CdO₄, in space group Cmmm, lies 29 meV per atom below the crystal."]}, "run_times": {"this_property": ["The learned potential PET-OMat, first guess at the structure, which DFT may not use (16 atoms): 9 s on 4 vCPUs (Intel Xeon).", "The learned potential PET-OMat, screening and relaxations of candidate slabs, 3 runs (at most 128 atoms): from 80 s (1 face) to 4.7 min (13 faces) on 16 vCPUs, summing to 8.1 min.", "r²SCAN relaxation in a fixed cell, 6 runs (cell with vacuum, 4 steps): from 12 s (32 atoms, 12 k-points) to 32 s (80 atoms, 8 k-points) on 16 vCPUs (AMD EPYC), summing to 2.0 min.", "r²SCAN single point, 8 runs: from 8 s (16 atoms, 60 k-points) to 61 s (48 atoms, 12 k-points, cell with vacuum) on 4 vCPUs (AMD EPYC), summing to 3.2 min.", "r²SCAN single point, 5 runs (cell with vacuum): from 12 s (32 atoms, 16 k-points) to 27 s (80 atoms, 12 k-points) on 16 vCPUs (AMD EPYC), summing to 99 s.", "r²SCAN single point with band energies, 3 runs (cell with vacuum): from 39 s (48 atoms, 12 k-points, bands at 22 k-points) to 72 s (48 atoms, 16 k-points, bands at 38 k-points) on 16 vCPUs (AMD EPYC), summing to 2.8 min.", "r²SCAN single point with band energies, 2 runs (16 atoms, bands at 1 k-point): 8 s (36 k-points) and 12 s (54 k-points) on 4 vCPUs (AMD EPYC).", "HSE06 single point with band energies (16 atoms, 54 k-points, bands at 2 k-points): 26 s on 16 vCPUs (AMD EPYC).", "HSE06 single point, 3 runs (cell with vacuum): from 34 s (32 atoms, 9 k-points) to 80 s (48 atoms, 6 k-points) on 16 vCPUs (AMD EPYC), summing to 2.5 min.", "Together these used 4.9 vCPU-hours.", "These runs were for 3 cuts of its faces together."]}}